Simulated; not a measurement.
{"formula": "Li3TmBi2Se6", "space_group": "C2/m", "property": "Bader charges", "method": {"name": "r²SCAN, with Bader's analysis of the density", "program": "our DFT code", "known_error": "In our tests on ten compounds of lanthanides with 4f in the core, our DFT code's charge on the lanthanide was 0.03 to 0.08 e higher than VASP's, and no other element's differed by more."}, "notes": ["A Bader charge is not an oxidation state: in a salt it's usually smaller, and in an alloy it also counts how the atoms share the space.", "Our own script averages the atoms' charges, and gives any maximum of the density on a bond between two like atoms of a non-metal or metalloid to those atoms.", "The values leave out spin–orbit coupling.", "The remaining notes are on the crystal's structure and ground state.", "Tm is calculated as trivalent, with its 4f electrons held in the core, so their moment and levels are left out. Its PAW file is pslibrary's, regenerated with an added f projector that was set by agreement with VASP.", "Tm's empty 4f level may really lie below the conduction band, and narrow the gap.", "Without spin–orbit coupling, the gap in r²SCAN of a compound of Pb, Bi or Po can be far wider than the real one, as it is in PbTe and Bi₂Te₃.", "With spin–orbit coupling a gap in r²SCAN is usually too narrow, so it needn't be nearer the real one than the gap without.", "The ground state's values with spin–orbit coupling are our DFT code's without it, plus the changes that VASP finds in r²SCAN, since our DFT code can't add it with our PAW files that hold 4f electrons in the core."], "caution": "The crystal's structure or ground state is in some doubt; see the notes after the results.", "values": {"mean_charges_e": {"Li": 0.91, "Tm": 1.91, "Bi": 1.19, "Se": -1.17}, "mean_basin_volumes_Å3": {"Li": 4.2, "Tm": 15.3, "Bi": 22.8, "Se": 35.3}}, "structure": {"cell": {"a": 7.081, "b": 12.288, "c": 6.964, "beta": 109.81}, "sites": [["Li", "2a", 0, 0, 0], ["Li", "4g", 0, 0.3216, 0], ["Tm", "2d", 0, 0.5, 0.5], ["Bi", "4h", 0, 0.1652, 0.5], ["Se", "4i", 0.2617, 0, 0.7562], ["Se", "8j", 0.247, 0.3386, 0.7571]], "relaxed_in": "r²SCAN", "starting_structure": "a calculated one from the Alexandria database"}, "ground_state": {"method": "r²SCAN", "program": "our DFT code", "energy_above_hull_meV_per_atom": 6, "magnetic_order_without_4f_moments": "none"}, "notes_on_the_results": {"notes": ["The remaining notes are on the crystal's structure and ground state.", "The ground state's band edges weren't searched for again with spin–orbit coupling, so its gap with that may be too wide."]}, "run_times": {"this_property": ["Our DFT code, r²SCAN single point with Bader charges (12 atoms, 135 k-points): 39 s on 4 vCPUs (Intel Xeon)."]}}